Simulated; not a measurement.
{"subject": "Diffusion of one N adatom on Co(10-10)", "series": ["Adatoms on Co(10-10), in which the adatom changes", "N adatoms on metals' hcp (10-10) faces, in which the substrate's metal changes"], "substrate": "The cell has Co₆₄ and one adatom, in 10.06 × 8.18 Å at 90°, and is 23.1 Å high. It was cut from the hcp crystal (a = 2.516 Å in RPBE, and r²SCAN+rVV10's c/a of 1.626), with close-packed rows along x, and its lowest 24 atoms are held. In RPBE the slab's moments of over 0.3 μB are all parallel. The clean slab was relaxed in each semilocal method, also from one random shake, which found nothing lower by over 0.02 eV. No other reconstruction was tried, whatever the real face does.", "method": {"RPBE": "Plane-wave PAW in the DFT code, with a cutoff of 510 eV (the middle of a smooth one), 3 × 4 k-points shifted off Γ, Gaussian smearing of 0.15 eV extrapolated to zero, and a dipole correction. Spin is collinear, with a free moment. Each site and saddle is converged to 0.03 eV/Å on DFT's own forces, and each saddle's DFT curvature along its path is negative or nearly zero, unless a doubt says otherwise. Forces had an SCF tolerance of 1e-6 eV an atom, which is looser than the default. Each energy had the default, and the program's search for lower electronic states. In a magnetic slab that search keeps the order of the slab's moments.", "r²SCAN+rVV10": "Converged in the same way at its own lattice constant (-2.1%), with a cutoff of 510 eV. Its points began at RPBE's, and it had no search of its own for other sites or paths.", "search": "The learned potential PET-OMat-S v1.0.0, corrected to this case's 17 RPBE points, proposed the structures. From 8 unlike places it found 2 sites and traced 3 paths between sites. Exchange with the surface's atoms isn't covered. Every energy here is DFT's, but which sites a saddle joins, and the stability of each point in other directions, rest on that corrected potential.", "left_out": "The energies have no zero-point or thermal part, and no spin–orbit coupling. The cell is neutral, and the surface has no defects but those named."}, "known_errors": ["Against 87 measured barriers on flat faces, mostly of metals, r²SCAN+rVV10's median error is 26% (0.08 eV), more often too high than too low, which misses our mark of 20%. Between cases that share an adatom or a substrate and differ by over 0.1 eV, it has the right order in 169 of 186 pairs, with a mean error of 47% of the mean difference. The measurements have errors too, and those of different laboratories sometimes differ severalfold. On the 67 that all three have, the median errors are 25% in r²SCAN+rVV10, 26% in PBEsol and 19% in RPBE.", "Against 26 measured adsorption energies of metal atoms, nearly all on metals, r²SCAN+rVV10's median error is 26% (0.53 eV; always guessing the measured median gives 15%), and it binds too strongly in 21. That misses our mark of 10%.", "A harder search from other starts, begun on another potential, was made for 24 random cases of this sort. It changed none of 31 barriers by over 0.03 eV, and 2 more had a value in only one of the searches. Rearranged structures are only met by chance, and it met one over 0.1 eV below the usual search's lowest in 1 of those cases. In one its lowest site was 1.6 eV (20%) higher.", "In 15 random cases on flat metals, two more layers with a finer k-mesh and more vacuum changed barriers by a mean of 0.01 eV (2% of their mean size) and at most 0.03 eV, and adsorption energies by a mean of 0.04 eV (1% or less of their mean size) and at most 0.14 eV. In 1 case the larger cell gave no barrier. In one more the two cells' lowest sites were unlike structures, 2.8 eV apart.", "In 11 random cases on flat metals, a wider cell changed barriers by a mean of 0.01 eV (3% of their mean size) and at most 0.07 eV, and adsorption energies by a mean of 0.04 eV (1% of their mean size) and at most 0.11 eV. In one more the two cells' lowest sites were unlike structures, 1.1 eV apart."], "meanings": "An adsorption energy is from the clean slab and the free atom, and is negative where the atom binds. A barrier for hopping is the highest saddle on the lowest route that was found from the adatom's lowest site to a copy of it, less that site's energy. A structure counts as rearranged, and not as a site, if an atom of the slab has left its place, or if the adatom lies over 2 Å below where it would touch the slab from above (by covalent radii).", "energies_eV": {"barrier for hopping, in the easiest direction": {"RPBE": 0.542, "r²SCAN+rVV10": 0.543}, "barrier for hopping, in any other direction": {"RPBE": 0.546, "r²SCAN+rVV10": 0.791}, "adsorption energy": {"RPBE": -5.133, "r²SCAN+rVV10": -5.126}}, "rates_per_second": {"about": "At 25, 100, 250 and 400 °C, for crossing one copy of that saddle from the site that its barrier counts from, by transition-state theory with no tunnelling or recrossing. Every method takes RPBE's prefactors, which treat the adatom alone, on a held slab, as a quantum harmonic oscillator. The prefactors haven't been checked against measurements, and an error of 0.1 eV in a barrier changes a rate 49-fold at 25 °C and 5.6-fold at 400 °C.", "hopping, in the easiest direction": {"prefactor": "6.6e12, 6.7e12, 6.8e12, 6.8e12 (from vibrations of 9.0, 13.9 and 14.6 THz at the site, and 15.4 and 17.2 THz across the saddle)", "RPBE": "4.5e3, 3.2e5, 4.1e7, 6.0e8", "r²SCAN+rVV10": "4.4e3, 3.1e5, 4.0e7, 5.8e8"}, "hopping, in any other direction": {"prefactor": "6.0e12, 6.2e12, 6.3e12, 6.4e12 (from vibrations of 9.0, 13.9 and 14.6 THz at the site, and 16.4 and 17.2 THz across the saddle)", "RPBE": "3.6e3, 2.6e5, 3.5e7, 5.2e8", "r²SCAN+rVV10": "2.6e-1, 1.3e2, 1.5e5, 7.6e6"}}, "routes_in_RPBE": {"barrier for hopping, in the easiest direction": "The route runs along the close-packed rows. On the corrected potential the route has 2 moves, of 1.7 and 1.7 Å, and advances by (2.5, 0.0) Å.", "barrier for hopping, in any other direction": "The route runs across the close-packed rows. On the corrected potential the route has 3 moves, of 1.7, 1.8 and 1.7 Å, and advances by (0.0, -4.1) Å."}, "sites_and_saddles_in_RPBE": {"lowest site": {"place": "a long bridge, in the trough", "nearest_neighbours_A": "2 Co at 1.82, 2 Co at 1.95", "height_over_the_clean_slab's_outermost_atom_A": 0.57, "most_displaced_atom_of_the_slab": "Co, by 0.18 Å", "adatom's_Bader_charge_e": -1.01, "adatom's_Hirshfeld_moment_muB_along_the_top_layer's": 0.02, "change_in_the_work_function_eV": 0.04, "atoms_around_the_adatom_A": "N 0.00 0.00 0.00; Co 1.38 0.00 -1.17; Co -1.38 0.00 -1.17; Co 0.00 1.89 -0.47; Co 0.00 -1.89 -0.47; Co -2.54 2.10 -0.57; Co -2.54 -2.10 -0.57; Co 2.54 2.10 -0.57; Co 2.54 -2.10 -0.57; Co 0.00 0.00 -3.37; Co 1.25 -2.05 -2.63; Co -1.25 -2.05 -2.63; Co 1.25 2.05 -2.63; Co -1.25 2.05 -2.63; Co 3.79 0.00 -1.20; Co -3.80 0.00 -1.20"}, "saddle of the hop in the easiest direction": {"energy_over_the_lowest_site_eV": 0.542, "place": "0.9 Å from a long bridge, in the trough", "nearest_neighbours_A": "1 Co at 1.72, 1 Co at 1.75", "height_over_the_clean_slab's_outermost_atom_A": 0.74, "most_displaced_atom_of_the_slab": "Co, by 0.14 Å", "adatom's_Bader_charge_e": -0.91, "adatom's_Hirshfeld_moment_muB_along_the_top_layer's": -0.01, "change_in_the_work_function_eV": 0.11, "adatom's_rough_share_of_the_motion_along_the_path": 0.87, "atoms_around_the_adatom_A": "N 0.00 0.00 0.00; Co 0.61 -1.42 -0.75; Co -0.78 0.85 -1.31; Co 1.78 0.74 -1.26; Co -1.93 -1.25 -0.67; Co 0.55 2.86 -0.72; Co -0.71 -1.29 -2.84; Co 3.09 -1.32 -0.76; Co -1.99 2.85 -0.74; Co 1.82 -1.29 -2.83; Co -3.25 0.77 -1.38; Co 0.53 0.75 -3.52; Co -0.71 -3.33 -1.37; Co -0.71 2.82 -2.83; Co 1.86 -3.39 -1.37; Co -1.97 0.76 -3.55"}, "saddle of the hop in another direction": {"energy_over_the_lowest_site_eV": 0.546, "place": "a short bridge, on a row", "nearest_neighbours_A": "2 Co at 1.69", "height_over_the_clean_slab's_outermost_atom_A": 1.1, "most_displaced_atom_of_the_slab": "Co, by 0.14 Å", "adatom's_Bader_charge_e": -0.81, "adatom's_Hirshfeld_moment_muB_along_the_top_layer's": -0.07, "change_in_the_work_function_eV": 0.29, "adatom's_rough_share_of_the_motion_along_the_path": 0.95, "atoms_around_the_adatom_A": "N 0.00 0.00 0.00; Co -1.36 0.00 -1.01; Co 1.36 0.00 -1.01; Co 0.00 -2.05 -1.68; Co 0.00 2.05 -1.68; Co 0.00 0.00 -3.18; Co -2.53 2.04 -1.74; Co -2.53 -2.04 -1.74; Co 2.53 2.04 -1.74; Co 2.53 -2.04 -1.74; Co -3.78 0.00 -1.10; Co 3.78 0.00 -1.11; Co -2.53 0.00 -3.21; Co 2.53 0.00 -3.21"}, "other site 1": {"energy_over_the_lowest_site_eV": 0.038, "place": "0.9 Å from a short bridge, on a row", "nearest_neighbours_A": "2 Co at 1.77, 1 Co at 1.80", "height_over_the_clean_slab's_outermost_atom_A": 0.85, "most_displaced_atom_of_the_slab": "Co, by 0.11 Å", "adatom's_Bader_charge_e": -0.91, "adatom's_Hirshfeld_moment_muB_along_the_top_layer's": -0.04, "change_in_the_work_function_eV": 0.18, "atoms_around_the_adatom_A": "N 0.00 0.00 0.00; Co -1.28 0.94 -0.79; Co 1.28 0.94 -0.79; Co 0.00 -1.17 -1.36; Co 0.00 0.92 -2.94; Co -2.56 -1.14 -1.49; Co 2.56 -1.14 -1.49; Co 0.00 2.97 -1.49; Co -1.27 -3.20 -0.85; Co 1.27 -3.20 -0.85; Co -3.76 0.92 -0.86; Co 3.76 0.92 -0.86; Co -2.51 0.92 -2.94; Co 2.52 0.92 -2.94; Co -1.25 -1.13 -3.63; Co 1.25 -1.13 -3.63; Co -2.53 2.97 -1.48; Co 2.53 2.97 -1.48"}}, "clean_surface": {"work_function_eV": {"RPBE": 4.54, "r²SCAN+rVV10": 4.82}, "top_layer's_d_band_centre_from_the_Fermi_level_eV": {"RPBE": {"Co": -1.37}}, "largest_Hirshfeld_moment_of_an_atom_muB": {"RPBE": 1.88, "r²SCAN+rVV10": 1.96}}, "free_atom": {"moment_muB": {"RPBE": 3.0, "r²SCAN+rVV10": 3.0}}, "run_times": ["r²SCAN+rVV10 relaxation of a bulk metal in the DFT code (2 atoms): 14 s on 8 vCPUs (AMD EPYC).", "r²SCAN+rVV10 relaxation of a clean slab (64 atoms): 392 s on 16 vCPUs (AMD EPYC).", "RPBE relaxation of a bulk metal in the DFT code (2 atoms): 13 s on 8 vCPUs (AMD EPYC).", "RPBE relaxation of a clean slab, 2 runs (64 atoms): 38 to 169 s each on 16 vCPUs (AMD EPYC).", "search for sites and paths on the learned potential PET-OMat-S v1.0.0 (65 atoms): 126 s on 8 vCPUs (AMD EPYC).", "RPBE single points that steer the search in the DFT code, 4 runs (65 atoms): 11 to 21 s each on one H100.", "search for sites and paths on the learned potential PET-OMat-S v1.0.0, corrected to the DFT points so far, 3 runs (65 atoms): 92 to 136 s each on 8 vCPUs (AMD EPYC, Intel Xeon).", "RPBE points that settle a minimum, and its search for lower states, in the DFT code, 2 runs (65 atoms): 27 to 34 s each on one H100.", "RPBE points that settle a saddle, and its search for lower states, in the DFT code, 2 runs (65 atoms): 34 to 56 s each on one H100.", "RPBE single point of a clean slab, with the search for lower states, in the DFT code (64 atoms): 24 s on one H100.", "RPBE states of a free atom in the DFT code (1 atoms): 16 s on 8 vCPUs (AMD EPYC).", "RPBE single points for the adatom's vibrations in the DFT code, 3 runs (65 atoms): 35 to 48 s each on one H100.", "r²SCAN+rVV10 single point of a clean slab, with the search for lower states, in the DFT code (64 atoms): 408 s on 16 vCPUs (AMD EPYC).", "r²SCAN+rVV10 states of a free atom in the DFT code (1 atoms): 41 s on 8 vCPUs (AMD EPYC).", "r²SCAN+rVV10 points that settle a minimum, and its search for lower states, in the DFT code, 2 runs (65 atoms): 42 to 44 s each on one H100.", "r²SCAN+rVV10 points that settle a saddle, and its search for lower states, in the DFT code, 2 runs (65 atoms): 56 to 78 s each on one H100."]}